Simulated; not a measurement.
{"title": "F₂ breaking the Si–Si dimer bond of (*Si)₂(*SiF)SiF, on Si(100)-(2×1), with one F on each dimer atom (strained by -2%)", "sort": "cleavage of a dimer bond", "process": "chemical etching, by neutral molecules or atoms in a vacuum, with no ions, light or solvent", "equation": "(*Si)₂(*SiF)SiF + F₂(g) → (*Si)₂SiF₂ + *SiF₂", "notation": "A star marks an atom that is bound to the rest of the solid, a dot a dangling bond, and (g) one molecule or atom in the gas.", "surface": "Si(100)-(2×1), with one F on each dimer atom. The slab was compressed by 2% along both directions of its plane, and its held atoms kept their heights.", "molecules": ["F₂, fluorine"], "series": [{"series": "A molecule breaks one of a surface atom's bonds (the proton's relay: none; the surface: Si(100)-(2×1), with one F on each dimer atom; the site: 1; the bond: to *SiF (a dimer bond); the atom's end groups: F; the atom's bonds to the solid: 3; the strain, in %: -2)", "what_changes": "the etchant", "here": "F₂"}, {"series": "A molecule breaks one of a surface atom's bonds (the etchant: F₂; the proton's relay: none; the surface: Si(100)-(2×1), with one F on each dimer atom; the site: 1; the atom's end groups: F; the atom's bonds to the solid: 3; the strain, in %: -2; the kind of bond: one to the solid)", "what_changes": "the bond", "here": "to *SiF (a dimer bond)"}, {"series": "A molecule breaks one of a surface atom's bonds (the etchant: F₂; the proton's relay: none; the surface: Si(100)-(2×1), with one F on each dimer atom; the site: 1; the bond: to *SiF (a dimer bond); the atom's end groups: F; the atom's bonds to the solid: 3)", "what_changes": "the strain, in %", "here": "-2"}, {"series": "A molecule breaks one of a surface atom's bonds (the etchant: X₂; the proton's relay: none; the surface: Si(100)-(2×1), with one X on each dimer atom; the site: 1; the bond: to *SiX (a dimer bond); the atom's end groups: X; the atom's bonds to the solid: 3; the strain, in %: -2)", "what_changes": "the halogen X", "here": "F"}], "method": {"slab": "The slab was cut from the bulk crystal, with 7 atomic layers and an H-capped back. The lowest 2 layers and their H are held. For this record DFT relaxed all but the 32 held atoms of the slab's 80 (Si₅₆H₁₆F₈), in a periodic cell of 10.65 by 10.65 Å at 90° (1.14 nm²) that is 22.5 Å high. The cell's sides and the held atoms' places were set beforehand, with our DFT code, another plane-wave PAW code.", "dft": "Plane-wave PAW DFT in VASP 6.6.1, with a cutoff of 500 eV, a 2×2 mesh of k-points shifted from Γ by 0.5 and 0.5 of a step, Gaussian smearing of 0.01 eV and a dipole correction. Each gas is one molecule in a box, at the same cutoff. The PAW datasets are VASP's F_GW_new, H_GW and Si, whose projectors are applied in real space on slabs. Structures were converged on r²SCAN+rVV10's own forces, to 0.03 eV/Å unless a doubt says otherwise, by our optimiser, in which a learned potential only chooses the next point. Each energy is then a single point from a fresh start, with its total moment held at a whole number. Where a closed shell on a slab had orbitals that polarise easily, or a narrow gap, a start with opposed moments was tried too, and a triplet if that won, if the gap was narrow or, in r²SCAN+rVV10, if one atom had filled and empty levels close together. A molecule with a small gap was tried at other total moments. Other methods began from r²SCAN+rVV10's moments, and on a slab kept an open shell's total. The lowest state is given, and that search can miss a lower one. The values in HSE06-D3(BJ), rev-vdW-DF2 and RPBE are such single points on r²SCAN+rVV10's structures, and not those methods' own minima or saddles. RPBE has no dispersion term, so can put a state that dispersion binds, as it does a large adsorbed molecule, far too high. The values on a finer k-mesh are single points on the same structures. Short launches in RPBE start each run, seed its spins, and print the charges of r²SCAN+rVV10's orbitals, which they then hold still. Their energies and forces, of which VASP can warn, aren't used. HSE06's exact exchange is on VASP's coarser grid (PRECFOCK = Fast), which by an estimate puts about 1% of such cases off by 0.02 to 0.05 eV, or over 10% of a small value.", "search": "Paths were searched with the potential PET-MAD (PET-MAD-S 1.6, learned from r²SCAN without spin), with D3(BJ) added. From 1 choice of reacting atoms it relaxed 80 poses with the bonds half made, tried to climb from 4 of them to saddles, and drove the bonds from 26 other starts, and found 0 paths. A path, or another reaction altogether, may exist. Beside those counts, a second search from 22 new starts, with another learned potential, offered DFT no further path. Paths that begin after some other reaction were refused. That was so for 1 of the first search's tries, so another reaction may come first. Products with no other broken bond were also sought from every side of the bond. In a further try DFT led the etchant to the bond along 1 open line, which PET-MAD had helped to choose. On a line, one of the etchant's atoms was held near points 0.2 Å apart while the rest relaxed roughly, and was then let go. Saddles were sought freely from the humps of any line that ended as asked. Of 1 start, 1 gave the step's new bonds with no other change, and none took the etchant to another atom or bond. On 1 line of the former, the saddle that was found led elsewhere. That gave no whole path that could be used.", "zero_point_terms": "They are harmonic, from the vibrations of 10 atoms at and around the reacting bonds, with all the others held. DFT's are from central differences of 0.03 Å, which soften the turning of an X–H, so that a free H₂'s or HF's reads up to about 200i cm⁻¹. "}, "known_errors": ["Where 17 saddles from the same search were set against experiments, mostly for small molecules on silicon and metals, r²SCAN+rVV10's energy from the gas was off by 0.38 eV on average (70% of their mean size), and too low in 16. Against seven measured activation energies of eliminations from silanes, halodisilanes and germanes in the gas, r²SCAN+rVV10 with zero-point terms was off by 0.18 eV on average (8%), and missed our mark on the changes between like reactions (0.28 eV off, or about 100% of their mean size). On those molecules ωB97M-V (7%) and CCSD(T) (5%) met our marks. The highest step of one atom's removal didn't predict the measured activation energies of eight whole etches of Si and SiO₂, and missed our mark. Three of those, all by halogens or their atoms, had a stage for which no path to a stable product was found, and the other five were off by 0.8 eV on average (about 80%). These checks, and any counts of repeated searches, are from calculations in our DFT code, another code. The quickest 26 of 28 steps that were searched afresh in both codes had the same sort of outcome, though in one a search found only a part of the path. Their r²SCAN+rVV10 barriers and other energies differed by a mean 0.018 eV (under 2%), and by at most 0.05 eV but for two reaction energies (0.13 and 0.28 eV), whose searches probably found different products. The other 2 weren't compared.", "In a random 44 steps with a whole barrier, a harder search from another seed moved that by a mean 0.04 eV (3%), and lowered no highest saddle by over 0.05 eV, but in two it found only a barrier 0.3 or 0.5 eV (5 or 48%) higher. Of eight with a partial or stray path, it lowered one by 1.05 eV (75% of those barriers' mean). Of 11 with no barrier, it gave a saddle in one. ", "Energies are electronic ones, extrapolated to no smearing, with no zero-point, thermal or entropy terms and no spin–orbit coupling. They hold for this slab and coverage, and the slab's size wasn't varied for this case."], "doubts": ["In this step both of the molecule's halves form new bonds. A step in which one atom is taken and the rest escapes as a radical wasn't searched, and may be easier."], "reacting_bonds": {"mechanism_searched": "The reacting Si atom gains F, and the Si atom from which it parts gains F.", "where_the_product's_search_began": "directly", "bonds_to_form": ["Si49–F81", "Si52–F82"], "bonds_to_break": ["F81–F82", "Si49–Si52"]}, "outcome": "No path for this step was found, so the barrier is unknown. The search ended thus: “The search with the potential found no path.” The product is the lowest that a separate search with the potential found, relaxed by DFT. One line along which DFT led the etchant did end with the step's bonds made and parted, though it gave no saddle that leads there. In r²SCAN+rVV10 its rough points rose by up to 0.21 eV, and its top lay at +0.12 eV from the reactants apart. So from that line's start the barrier is probably no higher than that rise.", "values": [{"quantity": "barrier", "definition": "No path was found.", "eV": null}, {"quantity": "reaction energy", "definition": "The energy of the surface after the step less that of the reactants apart. It's negative where the step releases energy.", "eV": {"r²SCAN+rVV10": -8.41, "HSE06-D3(BJ)": -8.09, "rev-vdW-DF2": -7.84, "RPBE": -7.08, "r²SCAN+rVV10 on a finer k-mesh": -8.4}, "agreement": "The slab's 3 methods with dispersion agree on the sign, and span 0.57 eV, or 7% of r²SCAN+rVV10's value. RPBE, without dispersion, has the same sign as r²SCAN+rVV10.", "zero_point_term_to_add_eV": {"r²SCAN+rVV10": 0.09}}], "states": {"about": "All of these are r²SCAN+rVV10's, unless a key names another method. An atom's number is its place in the cell, and a bonded neighbour is any atom within about 1.3 times the sum of the covalent radii, which at a saddle can be a mere contact. Energies count from the surface before the step, with any arriving gas far away. A slab's gap and edges are those of the whole thin slab at its k-points, surface states and underside included, so they aren't the material's own. Those points omit Γ, so they can overstate even the slab's gap, and serve only to compare states. Where a molecule has no bound empty level, its LUMO is a state of its box. The dipole is the whole cell's, and is positive where its positive end is on top. Bader's charges are left out where their basins were doubtful, and on a slab with covalent bonds between like atoms, where their signs can mislead. Hirshfeld's are on another scale, and are usually several times smaller. ", "in_order": [{"state": "the surface before the step", "is": "a minimum", "lengths_Å": {"Si49–Si52": 2.41}, "bonded_neighbours_Å": {"Si49": "F73 1.60, Si41 2.33, Si48 2.33, Si52 2.41", "Si52": "F76 1.60, Si44 2.33, Si43 2.33, Si49 2.41"}, "hirshfeld_charges_e": {"Si49": 0.19, "Si52": 0.19}, "gap_eV": {"r²SCAN+rVV10": 1.41, "HSE06-D3(BJ)": 1.87}, "band_edges_from_the_vacuum_eV": {"r²SCAN+rVV10": {"highest_filled": -6.61, "lowest_empty": -5.2}, "HSE06-D3(BJ)": {"highest_filled": -6.95, "lowest_empty": -5.08}}, "dipole_e_Å": -1.0}, {"state": "the arriving gas", "is": "a molecule of F₂", "lengths_Å": {"F81–F82": 1.4}, "bonded_neighbours_Å": {"F81": "F82 1.40", "F82": "F81 1.40"}, "hirshfeld_charges_e": {"F81": 0.0, "F82": 0.0}, "homo_lumo_gap_eV": {"r²SCAN+rVV10": 4.66, "HSE06-D3(BJ)": 7.13}}, {"state": "the surface after the step", "is": "a minimum", "energy_eV": -8.41, "lengths_Å": {"Si49–F81": 1.58, "Si52–F82": 1.58, "F81–F82": 2.51, "Si49–Si52": 4.15}, "bonded_neighbours_Å": {"Si49": "F81 1.58, F73 1.60, Si48 2.33, Si41 2.33", "Si52": "F82 1.58, F76 1.60, Si44 2.33, Si43 2.33", "F81": "Si49 1.58", "F82": "Si52 1.58"}, "hirshfeld_charges_e": {"Si49": 0.34, "Si52": 0.34, "F81": -0.17, "F82": -0.17}, "gap_eV": {"r²SCAN+rVV10": 1.37, "HSE06-D3(BJ)": 1.83}, "band_edges_from_the_vacuum_eV": {"r²SCAN+rVV10": {"highest_filled": -6.62, "lowest_empty": -5.26}, "HSE06-D3(BJ)": {"highest_filled": -7.0, "lowest_empty": -5.17}}, "dipole_e_Å": -1.02}]}, "structures": {"about": "Positions in Å of the reacting groups and the atoms that hold them, with the vacuum along +z. The minima and saddles are r²SCAN+rVV10's. The slab is periodic in its plane, so two bonded atoms may be printed a cell apart.", "the surface before the step": "Si41 4.04 6.61 13.80; Si43 3.95 1.38 13.80; Si44 6.61 4.04 13.80; Si48 1.38 3.95 13.80; Si49 3.14 4.85 15.03; Si52 4.85 3.15 15.03; F73 2.73 5.27 16.52; F76 5.27 2.74 16.52", "the surface after the step": "Si41 4.06 6.65 13.79; Si43 3.93 1.34 13.79; Si44 6.65 4.06 13.79; Si48 1.34 3.93 13.79; Si49 2.53 5.46 15.08; Si52 5.47 2.53 15.08; F73 1.45 6.54 15.56; F76 6.55 1.45 15.56; F81 3.11 4.88 16.43; F82 4.89 3.11 16.43"}, "run_times": ["r²SCAN+rVV10 relaxation in VASP, with the learned potential PET-MAD choosing the steps (80 atoms): 854 s on 16 vCPUs (AMD EPYC).", "r²SCAN+rVV10 single point in VASP, after a rough start in RPBE, 16 runs (80 to 82 atoms): 164 to 723 s each on 32 vCPUs (AMD EPYC, Intel Xeon).", "search for the step's paths with the learned potential PET-MAD and D3(BJ), 2 runs (82 atoms): 370 to 4,025 s each on 16 vCPUs (AMD EPYC, Intel Xeon).", "starts for a second search with the learned potential PET-MAD and D3(BJ), 2 runs (82 atoms): 302 to 315 s each on 8 vCPUs (AMD EPYC).", "searches for saddles and their ends with a learned potential, and not DFT, 2 runs (82 atoms): 138 to 472 s each on one shared H100.", "search for the lowest product with the learned potential PET-MAD and D3(BJ) (82 atoms): 199 s on 16 vCPUs (AMD EPYC).", "r²SCAN+rVV10 relaxation in VASP, with the learned potential PET-MAD choosing the steps, 8 runs (80 to 82 atoms): 240 to 872 s each on 32 vCPUs (AMD EPYC, Intel Xeon).", "r²SCAN+rVV10 relaxation of a molecule in VASP, with the learned potential PET-MAD choosing the steps (2 atoms): 123 s on 8 vCPUs (AMD EPYC).", "r²SCAN+rVV10 single point of a molecule in VASP, after a rough start in RPBE, 2 runs (2 atoms): 45 to 95 s each on 8 vCPUs (AMD EPYC).", "rev-vdW-DF2 single point of a molecule in VASP, after a rough start in RPBE (2 atoms): 82 s on 8 vCPUs (AMD EPYC).", "RPBE single point of a molecule in VASP, after a rough start in RPBE (2 atoms): 48 s on 8 vCPUs (AMD EPYC).", "HSE06-D3(BJ) single point of a molecule in VASP, after a rough start in RPBE (2 atoms): 30 s on 8 vCPUs (AMD EPYC).", "rev-vdW-DF2 single point in VASP, after a rough start in RPBE, 5 runs (80 to 82 atoms): 179 to 820 s each on 16 vCPUs (AMD EPYC, Intel Xeon).", "RPBE single point in VASP, after a rough start in RPBE, 5 runs (80 to 82 atoms): 132 to 238 s each on 16 vCPUs (AMD EPYC, Intel Xeon).", "HSE06-D3(BJ) single point in VASP, after a rough start in RPBE, 5 runs (80 to 82 atoms): 495 to 1,161 s each on 32 vCPUs (AMD EPYC).", "r²SCAN+rVV10 force constants by finite differences in VASP, 5 runs (80 to 82 atoms): 2,618 to 5,117 s each on 32 vCPUs (AMD EPYC, Intel Xeon).", "r²SCAN+rVV10 force constants by finite differences in VASP (2 atoms): 323 s on 8 vCPUs (AMD EPYC).", "r²SCAN+rVV10 search for saddles and their ends in VASP, with the learned potential PET-MAD choosing the steps (82 atoms): 8,665 s on 32 vCPUs (AMD EPYC).", "search for open lines to the bond with the learned potential PET-MAD and D3(BJ) (82 atoms): 310 s on 16 vCPUs (Intel Xeon).", "r²SCAN+rVV10 search for a direct attack in VASP, with the learned potential PET-MAD choosing the steps (82 atoms): 19,332 s on 32 vCPUs (AMD EPYC).", "search for an intact product with the learned potential PET-MAD and D3(BJ) (82 atoms): 383 s on 16 vCPUs (AMD EPYC)."]}